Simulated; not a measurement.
{"formula": "CuRhO2", "space_group": "P6_3/mmc", "property": "electric field gradients and quadrupole couplings", "method": {"name": "r²SCAN", "program": "dft", "known_error": "In our tests on 74 crystals, 83 quadrupole couplings of various elements lay typically 10% from the measured ones, and within 25% four times in five, though small ones can be far off."}, "notes": ["The gradients are for atoms at rest. Vzz is the tensor's principal value of largest size. A coupling is the size of eQVzz/h, for the isotope's tabulated quadrupole moment Q (Stone, IAEA, INDC(NDS)-0833, 2021).", "The remaining notes are on the crystal's structure and ground state.", "r²SCAN puts Cu's and Ag's filled d levels too high, so such a compound's gap is typically 0.8 to 1.5 eV too narrow, and can close."], "values": {"sites": {"Cu": {"Vzz_1e21_V_per_m2": -7.9, "asymmetry": 0.0, "Vzz_axis": "along c (towards a neighbouring O)", "isotope": "63Cu", "quadrupole_coupling_size_MHz": 42.0, "highest_NQR_line_MHz": 21.0}, "Rh": {"Vzz_1e21_V_per_m2": 0.59, "asymmetry": 0.0}, "O": {"Vzz_1e21_V_per_m2": 0.143, "asymmetry": 0.0, "isotope": "17O", "quadrupole_coupling_size_MHz": 0.088, "highest_NQR_line_MHz": 0.027}}}, "structure": {"cell": {"a": 3.085, "c": 11.351}, "sites": [["Cu", "2c", "1/3", "2/3", 0.25], ["Rh", "2a", 0, 0, 0], ["O", "4f", "1/3", "2/3", 0.0892]], "relaxed_in": "r²SCAN", "starting_structure": "a calculated one from the Open Quantum Materials Database"}, "ground_state": {"method": "r²SCAN", "program": "dft", "energy_above_hull_meV_per_atom": 0, "magnetic_order": "none"}, "notes_on_the_results": {"notes": ["By Löwdin's projections, Cu's d orbitals hold 9.63 electrons, and dxy + dx²−y² − (dxz + dyz)/2 − dz² is +0.31, with z along the axis of Vzz. These counts move charge from anions to cations, so they compare only between sites with like neighbours, and to about 0.03 electron. A positive imbalance makes Vzz more positive, but uneven p orbitals, which aren't counted, often outweigh it."]}, "run_times": {"this_property": ["r²SCAN single point with electric field gradients (8 atoms, 576 k-points): 7 s on 4 vCPUs (AMD EPYC).", "r²SCAN single point (8 atoms, 576 k-points): 9 s on 4 vCPUs (AMD EPYC).", "Together these used 64 vCPU-seconds."]}}